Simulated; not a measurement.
{"formula": "NaSnSbTe3", "space_group": "P3m1", "property": "effective masses", "method": {"name": "r²SCAN+rVV10 without spin–orbit coupling or phonons, as the bare bands' conductivity masses, averaged over each edge's carriers at 300 K", "program": "The DFT code and BoltzTraP2 26.3.1", "known_error": "In our tests against HSE06 with spin–orbit coupling, r²SCAN's mean masses were 8% off for the electrons of 12 semiconductors and 13% off for the holes of nine, which were mostly too light."}, "notes": ["A carrier's mass is the harmonic mean over directions.", "The distance to the next band is the least at one k-point, among the states within 0.1 eV of the edge.", "Spin–orbit coupling on its heavy atoms can change the masses markedly.", "The remaining notes are on the crystal's structure and ground state.", "The ground state's two gaps alone don't show whether spin–orbit coupling has inverted the bands.", "Without spin–orbit coupling, a narrow gap in r²SCAN+rVV10 of a compound of Sb, Te, Hg or Tl can be too wide as well as too narrow.", "With spin–orbit coupling a gap in r²SCAN+rVV10 is usually too narrow, unless the bands are inverted, so it needn't be nearer the real one than the gap without."], "structure": {"cell": {"a": 4.401, "c": 11.261}, "sites": [["Na", "1a", 0, 0, 0], ["Sn", "1b", "1/3", "2/3", 0.3245], ["Sb", "1c", "2/3", "1/3", 0.6669], ["Te", "1a", 0, 0, 0.5115], ["Te", "1b", "1/3", "2/3", 0.8232], ["Te", "1c", "2/3", "1/3", 0.1755]], "relaxed_in": "r²SCAN+rVV10", "starting_structure": "a calculated one, made by putting other elements into a structure from the Materials Project or the Crystallography Open Database and relaxing it with the learned potential PET-OMat"}, "values": {"electron_mass_mₑ": 0.21, "electron_masses_by_direction_mₑ": {"in the ab plane": 0.15, "along c": 0.64}, "electron_density_of_states_mass_mₑ": 0.22, "effective_density_of_conduction_states_at_300_K_per_cm3": 2.5e+18, "conduction_bottom_at": "Γ", "distance_to_the_next_conduction_band_eV": 0.34, "hole_mass_mₑ": 0.56, "hole_masses_by_direction_mₑ": {"in the ab plane": 0.51, "along c": 0.72}, "hole_density_of_states_mass_mₑ": 1.4, "effective_density_of_valence_states_at_300_K_per_cm3": 4e+19, "valence_top_at": "Γ", "distance_to_the_next_valence_band_eV": 0.43}, "ground_state": {"method": "r²SCAN+rVV10", "program": "dft", "energy_above_hull_meV_per_atom": 0, "magnetic_order": "none"}, "run_times": {"this_property": ["r²SCAN+rVV10 single point with band energies, 2 runs (6 atoms, 144 k-points): 8 s (bands at 1 k-point) and 14 s (bands at 50 k-points) on 4 vCPUs (Intel Xeon).", "r²SCAN+rVV10 single point with band energies, 5 runs (6 atoms, 144 k-points): from 9 s (bands at 249 k-points) to 12 s (bands at 320 k-points) on 16 vCPUs, summing to 55 s.", "BoltzTraP2, band interpolation and Boltzmann transport (6 atoms, 4 bands, 700 irreducible k-points): 47 s on 4 vCPUs (AMD EPYC).", "Together these used 19 vCPU-minutes."]}}